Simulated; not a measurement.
{"formula": "CoGe2", "space_group": "Fm-3m", "property": "plasma frequency and Fermi velocity", "method": {"name": "r²SCAN", "program": "The DFT code and BoltzTraP2 26.3.1", "known_error": "In our tests on 28 metals, its plasma frequencies missed the measured ones by 13% in the median and were mostly too high, most of all in the magnets Fe and FeSn, at 1.7 and 2.6 times the measured."}, "notes": ["BoltzTraP2 interpolated the bands from 165 irreducible k-points. The sums over the Fermi surface are at 300 K, without spin–orbit coupling. The plasma frequency is Drude's, unscreened. All electrons are taken to have one mean free path λ, which isn't calculated. Correlations that make electrons heavier are left out.", "The remaining notes are on the crystal's structure and ground state.", "r²SCAN puts the magnetic metals Cr, Fe and Co too low in energy beside many of their compounds, so one that has been made can seem unstable, most of all where that element is among its competing phases."], "structure": {"cell": {"a": 5.601}, "sites": [["Co", "4a", 0, 0, 0], ["Ge", "8c", 0.25, 0.25, 0.25]], "relaxed_in": "r²SCAN", "starting_structure": "a calculated one from the Alexandria database"}, "values": {"plasma_frequency_eV": 5.73, "rms_fermi_velocity_1e5_m_per_s": 6.69, "resistivity_times_mean_free_path_1e-16_ohm_m2": 10.1}, "ground_state": {"method": "r²SCAN", "program": "dft", "energy_above_hull_meV_per_atom": 62, "magnetic_order": "none"}, "notes_on_the_results": {"notes": ["On their own k-mesh, these sums have 0.41 states per eV and atom at the Fermi level."]}, "run_times": {"this_property": ["r²SCAN single point with band energies, 3 runs (3 atoms, 1,024 k-points): from 5 s (bands at 72 k-points) to 9 s (bands at 320 k-points) on 4 vCPUs (AMD EPYC), summing to 20 s.", "BoltzTraP2, band interpolation and Boltzmann transport, 2 runs (3 atoms, 4 bands): 7 s (72 irreducible k-points) and 8 s (165 irreducible k-points) on 4 vCPUs (AMD EPYC).", "Together these used 2.3 vCPU-minutes."]}}